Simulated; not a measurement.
{"material": "amorphous SiO₂/largely crystalline HfO₂ with an oxide layer of 75% La and 25% Tl", "family": "dipole layers between amorphous silica and largely crystalline hafnia", "design": {"dopant": "Tl", "codopant": "La", "share": 75}, "added_cations_1e14_per_cm2": {"La": 5.44, "Tl": 1.81}, "method": "Learned potentials made this structure. NEP89 quenched the two films, and PET-MAD relaxed them, and then, with every mass set to 25 u, melted the middle of the stack at 5000 K, held it at 3200 K for 4.5 ps, cooled it to 1400 K in 9 ps and then to 100 K, and relaxed it. r²SCAN at 500 eV (PAW, Γ point, dipole correction) then relaxed it for up to 12 steps, towards 0.12 eV/Å. Atoms tagged 0 stayed where the potentials put them, and those tagged 2 moved as one body. The undoped stacks' and crystalline oxides' values were calculated beforehand in the DFT code, with the same PAW files. A threshold shift is the vacuum step of a blank, which is the same stack with a layer of HfO₂, less this stack's.", "check_against_measurements": "This method missed its check: for six elements, differences between mean shifts were 0.32 V off, where 0.25 was allowed and predicting no change gives 0.44. That supports a large change's direction, and not its size. The other quantities are unchecked. No measured shift was compared for Tl.", "limits": "There is no silicon channel, gate metal or fixed charge, and the layer was put at the interface by hand. The potentials have no explicit long-range electrostatics. PET-MAD's energies favour large dipoles more than r²SCAN's do, so it probably exaggerates differences between layers. The slab's free faces can set its gap. The melt's height is fixed by an assumed volume for each oxide, which the added thickness mostly repeats.", "note": "This is one small glass. Its step scatters from glass to glass by 0.6 to 1.2 V, depending on the layer, so only the mean of many is a prediction. A state's shares are as the DFT code divides it among the atoms, and another division would give other shares.", "zero_of_the_shifts": "The blank only adds HfO₂ to HfO₂, which should shift nothing, yet its vacuum step lies 0.26 ± 0.05 V from that of the stack with no layer, for an unknown cause. So the zero of these shifts is unsure by about that much, and those from the blank were mostly more negative than the measured ones.", "threshold_shift_of_all_cells_V": {"mean": -0.825, "standard_error": 0.069, "cells": 127, "mean_from_the_stack_with_no_layer": -0.556}, "r2SCAN": {"vacuum_step_hafnia_less_silica_eV": -1.693, "slab_gap_eV": 3.83, "highest_filled_state_shares": {"Si": 0.02, "O": 0.73, "Hf": 0.01, "Tl": 0.22, "La": 0.02}, "lowest_empty_state_shares": {"Si": 0.01, "O": 0.37, "Hf": 0.19, "Tl": 0.34, "La": 0.09}, "threshold_shift_V": -0.709, "largest_force_left_eV_per_angstrom": 0.115, "dopants": {"La": {"effective_coordination_number": 5.09, "oxygen_bond_angstrom": 2.394, "share_of_its_oxygens_on_Si": 0.6, "share_of_its_oxygens_on_Hf": 0.6}, "Tl": {"effective_coordination_number": 2.93, "oxygen_bond_angstrom": 2.677, "share_of_its_oxygens_on_Si": 0.6, "share_of_its_oxygens_on_Hf": 0.6}}, "Si_O_Si_bridges": 38, "oxygens_on_one_Si": 20, "O_O_bonds": 0}, "structure_from_the_learned_potentials": {"cell_angstrom": [10.5, 10.5, 30.0], "elements": "Si O O O O O Si Si Si O O Si O O O O Si O Si O O Si Si O O O Si O O Si O O Si Si O Si O Si O O Si Si Si O O O O O Si O O O O O O O O O Si O O O Si O Si O Si O O O Si O Hf Hf Hf O O O O O O O O O O O O Hf Hf Hf O O Hf Hf Hf O Hf Hf O Hf Hf O O O O O Hf O O O Hf Hf O Hf O O O Hf O Hf O O O O O O O O Hf O O O O O O Hf Hf Hf O Hf O O O O O Tl O La La La O O Tl O La O La O O O La O", "tags": "111000101110100101011000000101000111100011001001010100101011011010010101222211222112211111121122212121211122111121112212211112222212212122211122111111111111111111", "positions_angstrom": [[0.399, 5.148, 10.499], [9.334, 5.07, 9.98], [4.745, 9.769, 10.313], [1.648, 9.165, 5.856], [3.771, 7.743, 5.478], [7.476, 1.032, 6.119], [1.054, 0.002, 11.454], [8.667, 5.42, 8.533], [9.713, 1.936, 15.28], [9.381, 2.777, 13.945], [8.78, 7.149, 15.294], [5.131, 8.196, 6.266], [9.025, 7.648, 11.734], [7.151, 5.95, 8.413], [3.136, 3.356, 7.422], [0.738, 6.742, 10.7], [9.757, 3.975, 6.51], [8.803, 0.545, 15.535], [4.71, 3.02, 7.394], [1.426, 1.17, 12.45], [1.586, 4.399, 9.584], [0.182, 9.459, 6.472], [2.316, 7.725, 6.175], [6.136, 0.165, 8.142], [9.752, 8.157, 6.135], [8.655, 4.036, 7.699], [6.038, 0.501, 6.582], [2.254, 9.996, 10.471], [9.465, 2.635, 5.705], [0.136, 7.638, 11.941], [4.958, 1.707, 6.456], [1.26, 6.576, 5.756], [10.224, 6.617, 6.32], [3.472, 9.004, 10.884], [4.067, 2.656, 11.376], [5.437, 2.599, 10.519], [2.471, 4.238, 19.965], [5.891, 5.716, 7.424], [1.317, 1.88, 8.723], [0.708, 3.971, 7.227], [6.155, 10.248, 9.727], [7.127, 0.29, 15.514], [0.189, 0.71, 8.882], [9.818, 6.382, 7.892], [6.715, 7.949, 12.706], [0.458, 9.828, 8.048], [9.933, 0.17, 5.757], [6.56, 3.519, 11.22], [9.016, 1.282, 6.473], [0.552, 9.167, 12.174], [6.062, 6.858, 6.25], [10.364, 0.507, 10.433], [9.345, 1.273, 8.094], [4.539, 5.926, 8.315], [3.511, 7.556, 10.128], [2.402, 7.455, 7.785], [3.346, 8.564, 12.404], [9.585, 5.311, 5.582], [2.077, 5.271, 15.972], [6.578, 1.392, 14.461], [4.741, 8.423, 7.836], [7.253, 9.161, 10.256], [8.728, 3.596, 17.802], [5.104, 2.772, 8.938], [7.778, 8.764, 11.816], [5.697, 9.625, 5.759], [1.774, 3.389, 8.292], [0.444, 4.376, 11.918], [5.662, 4.224, 6.824], [6.674, 9.25, 15.313], [3.788, 7.325, 8.592], [6.326, 1.161, 10.547], [4.46, 4.485, 24.082], [7.96, 9.738, 24.1], [6.209, 1.821, 22.985], [7.96, 0.706, 22.707], [2.793, 7.077, 20.84], [9.704, 2.155, 20.923], [6.211, 8.443, 24.469], [4.46, 3.232, 22.497], [7.963, 8.487, 22.514], [6.245, 2.257, 20.766], [2.622, 5.165, 14.431], [6.207, 5.632, 24.514], [6.206, 0.386, 24.521], [4.654, 7.302, 14.527], [9.802, 3.863, 19.022], [4.3, 3.315, 20.339], [4.31, 8.381, 20.397], [6.818, 7.204, 14.685], [6.083, 6.648, 16.608], [4.46, 0.705, 22.7], [2.996, 0.616, 19.058], [0.911, 2.878, 20.101], [4.459, 9.739, 24.097], [0.959, 0.706, 22.7], [0.959, 4.486, 24.087], [8.034, 3.327, 20.467], [4.462, 8.485, 22.513], [6.429, 6.077, 18.505], [7.958, 4.485, 24.085], [2.757, 1.907, 20.85], [2.709, 0.389, 24.518], [7.658, 2.586, 18.549], [6.179, 7.542, 20.811], [4.85, 4.803, 19.101], [2.711, 7.075, 22.994], [9.706, 3.193, 24.46], [2.64, 6.681, 16.667], [7.19, 5.38, 13.91], [6.36, 0.924, 18.935], [2.966, 5.721, 18.58], [9.712, 8.445, 24.47], [7.951, 8.463, 20.368], [2.339, 8.796, 15.108], [0.447, 5.299, 15.927], [7.96, 5.96, 22.702], [9.709, 1.824, 22.989], [7.379, 5.061, 20.065], [9.711, 7.076, 22.995], [2.711, 5.634, 24.515], [2.512, 9.503, 20.158], [4.943, 10.023, 19.398], [7.717, 10.307, 19.84], [1.233, 1.534, 18.735], [2.711, 3.194, 24.452], [0.955, 3.233, 22.503], [9.71, 0.388, 24.522], [2.71, 1.822, 22.983], [7.959, 3.233, 22.5], [0.192, 8.833, 18.446], [9.709, 5.634, 24.515], [0.961, 5.958, 22.701], [9.685, 7.53, 20.855], [0.96, 8.484, 22.513], [1.002, 8.056, 20.119], [0.959, 9.74, 24.096], [6.21, 7.076, 22.993], [6.208, 3.191, 24.454], [2.782, 7.396, 13.884], [6.491, 0.608, 17.003], [1.121, 6.426, 18.962], [4.461, 5.958, 22.696], [2.71, 8.446, 24.467], [0.743, 1.515, 15.376], [5.48, 3.502, 15.824], [4.446, 7.291, 18.676], [0.916, 10.038, 16.412], [7.792, 1.825, 12.492], [9.504, 5.265, 13.983], [7.793, 7.56, 18.618], [2.997, 10.292, 17.288], [5.5, 5.642, 11.999], [4.501, 2.024, 18.823], [9.745, 6.808, 17.386], [8.226, 10.16, 12.454], [4.44, 8.548, 16.519], [0.72, 6.917, 13.275], [2.674, 4.287, 17.124], [9.314, 2.922, 16.508], [2.288, 3.152, 12.672], [7.969, 4.974, 17.435]]}, "structure_after_r2SCAN": {"cell_angstrom": [10.5, 10.5, 30.0], "elements": "Si O O O O O Si Si Si O O Si O O O O Si O Si O O Si Si O O O Si O O Si O O Si Si O Si O Si O O Si Si Si O O O O O Si O O O O O O O O O Si O O O Si O Si O Si O O O Si O Hf Hf Hf O O O O O O O O O O O O Hf Hf Hf O O Hf Hf Hf O Hf Hf O Hf Hf O O O O O Hf O O O Hf Hf O Hf O O O Hf O Hf O O O O O O O O Hf O O O O O O Hf Hf Hf O Hf O O O O O Tl O La La La O O Tl O La O La O O O La O", "tags": "111000101110100101011000000101000111100011001001010100101011011010010101222211222112211111121122212121211122111121112212211112222212212122211122111111111111111111", "positions_angstrom": [[0.441, 5.185, 10.488], [9.363, 5.077, 9.978], [4.883, 9.652, 10.348], [1.648, 9.165, 5.856], [3.771, 7.743, 5.478], [7.476, 1.032, 6.119], [1.158, 0.067, 11.433], [8.667, 5.42, 8.533], [9.825, 2.284, 15.152], [9.477, 3.003, 13.764], [8.919, 7.435, 15.212], [5.131, 8.196, 6.266], [9.131, 7.721, 11.734], [7.151, 5.95, 8.413], [3.136, 3.356, 7.422], [0.784, 6.779, 10.656], [9.757, 3.975, 6.51], [9.027, 0.858, 15.497], [4.71, 3.02, 7.394], [1.486, 1.227, 12.449], [1.593, 4.414, 9.566], [0.182, 9.459, 6.472], [2.316, 7.725, 6.175], [6.136, 0.165, 8.142], [9.752, 8.157, 6.135], [8.655, 4.036, 7.699], [6.038, 0.501, 6.582], [2.387, 10.09, 10.469], [9.465, 2.635, 5.705], [0.252, 7.694, 11.909], [4.958, 1.707, 6.456], [1.26, 6.576, 5.756], [10.224, 6.617, 6.32], [3.536, 9.011, 10.894], [4.11, 2.791, 11.427], [5.445, 2.662, 10.527], [2.69, 4.691, 19.943], [5.891, 5.716, 7.424], [1.317, 1.88, 8.723], [0.708, 3.971, 7.227], [6.212, 10.284, 9.732], [7.336, 0.612, 15.401], [0.189, 0.71, 8.882], [9.818, 6.382, 7.892], [6.813, 8.132, 12.639], [0.458, 9.828, 8.048], [9.933, 0.17, 5.757], [6.628, 3.577, 11.13], [9.016, 1.282, 6.473], [0.663, 9.219, 12.114], [6.062, 6.858, 6.25], [10.421, 0.541, 10.444], [9.345, 1.273, 8.094], [4.539, 5.926, 8.315], [3.492, 7.57, 10.124], [2.402, 7.455, 7.785], [3.37, 8.579, 12.411], [9.585, 5.311, 5.582], [2.203, 5.46, 15.998], [6.86, 1.664, 14.279], [4.741, 8.423, 7.836], [7.424, 9.298, 10.216], [8.914, 4.015, 17.657], [5.104, 2.772, 8.938], [7.934, 8.894, 11.772], [5.697, 9.625, 5.759], [1.774, 3.389, 8.292], [0.516, 4.471, 11.933], [5.662, 4.224, 6.824], [6.856, 9.572, 15.233], [3.788, 7.325, 8.592], [6.287, 1.196, 10.567], [4.685, 4.974, 23.997], [8.185, 10.226, 24.016], [6.435, 2.31, 22.901], [8.185, 1.194, 22.623], [3.007, 7.54, 20.767], [9.955, 2.639, 20.832], [6.437, 8.932, 24.385], [4.686, 3.721, 22.413], [8.189, 8.976, 22.43], [6.471, 2.709, 20.69], [2.738, 5.276, 14.461], [6.433, 6.121, 24.43], [6.432, 0.875, 24.437], [4.783, 7.584, 14.515], [10.059, 4.245, 18.811], [4.525, 3.749, 20.265], [4.526, 8.824, 20.302], [6.961, 7.516, 14.628], [6.255, 7.031, 16.561], [4.685, 1.194, 22.615], [3.252, 1.058, 18.979], [1.137, 3.318, 19.932], [4.684, 10.228, 24.012], [1.185, 1.195, 22.616], [1.185, 4.975, 24.003], [8.257, 3.745, 20.369], [4.687, 8.973, 22.429], [6.646, 6.499, 18.439], [8.184, 4.974, 24.001], [2.982, 2.35, 20.753], [2.935, 0.878, 24.433], [7.87, 3.006, 18.443], [6.4, 7.995, 20.728], [5.062, 5.268, 19.08], [2.937, 7.564, 22.91], [9.932, 3.682, 24.376], [2.839, 6.916, 16.519], [7.272, 5.619, 13.958], [6.576, 1.361, 18.794], [3.159, 6.13, 18.526], [9.938, 8.934, 24.386], [8.165, 8.926, 20.272], [2.452, 9.116, 15.119], [0.578, 5.586, 15.952], [8.186, 6.449, 22.617], [9.934, 2.312, 22.905], [7.665, 5.496, 19.981], [9.936, 7.565, 22.911], [2.937, 6.122, 24.43], [2.737, 9.952, 20.074], [5.165, 10.461, 19.306], [7.929, 10.766, 19.739], [1.456, 1.914, 18.634], [2.936, 3.682, 24.368], [1.18, 3.722, 22.419], [9.936, 0.877, 24.437], [2.935, 2.311, 22.899], [8.184, 3.722, 22.416], [0.409, 9.291, 18.356], [9.935, 6.122, 24.431], [1.187, 6.447, 22.617], [9.904, 8.015, 20.769], [1.185, 8.972, 22.429], [1.22, 8.524, 20.027], [1.185, 10.229, 24.012], [6.436, 7.564, 22.909], [6.434, 3.68, 24.37], [2.868, 7.573, 14.026], [6.706, 0.961, 16.888], [1.337, 6.893, 18.881], [4.686, 6.447, 22.612], [2.935, 8.934, 24.383], [0.899, 2.032, 15.266], [5.915, 4.067, 15.37], [4.613, 7.742, 18.585], [1.146, 10.54, 16.384], [8.046, 1.944, 12.229], [9.617, 5.47, 14.024], [7.995, 8.004, 18.536], [3.245, 10.747, 17.2], [5.68, 5.857, 11.819], [4.746, 2.466, 18.748], [9.943, 7.242, 17.298], [8.413, 10.262, 12.438], [4.64, 8.956, 16.436], [0.858, 7.017, 13.256], [2.734, 4.57, 17.24], [9.316, 3.37, 16.262], [2.319, 3.23, 12.788], [8.161, 5.41, 17.36]]}, "run_times": ["melt and quench of 2 cells with the learned potential PET-MAD, 64 runs (162 atoms): 4,202 to 8,250 s each on 4 vCPUs (AMD EPYC).", "r²SCAN relaxation, 127 runs (162 atoms): 141 to 1,299 s each on 16 vCPUs (AMD EPYC, Intel Xeon).", "HSE06 single point, 4 runs (162 atoms): 503 to 770 s each on 16 vCPUs (AMD EPYC, Intel Xeon)."]}